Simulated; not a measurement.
{"formula": "Na3TeCl7", "space_group": "Cm", "property": "effective masses", "method": {"name": "r²SCAN+rVV10 without spin–orbit coupling or phonons, as the bare bands' conductivity masses, averaged over each edge's carriers at 300 K", "program": "The DFT code and BoltzTraP2 26.3.1"}, "notes": ["A carrier's mass is the harmonic mean over directions.", "The distance to the next band is the least at one k-point, among the states within 0.1 eV of the edge.", "Spin–orbit coupling on its heavy atoms can change the masses markedly.", "Coordinates of k are in the reciprocal axes of the conventional cell.", "The remaining notes are on the crystal's structure and ground state.", "The gap of a halide in r²SCAN+rVV10 is typically 25 to 35% too narrow, by our tests.", "With spin–orbit coupling a gap in r²SCAN+rVV10 is usually too narrow, so it needn't be nearer the real one than the gap without."], "caution": "Some of these results are doubtful; see the notes after them.", "values": {"electron_mass_mₑ": 3.6, "electron_masses_by_direction_mₑ": {"along b": 2.6, "at 4° from a": 2.8, "at 4° from the normal to the ab plane": 9.6}, "electron_density_of_states_mass_mₑ": 3.6, "effective_density_of_conduction_states_at_300_K_per_cm3": 1.7e+20, "conduction_bottom_at": "zone-boundary point k = (0, 0, 0.5)", "distance_to_the_next_conduction_band_eV": 0.1, "hole_mass_mₑ": 4.8, "hole_masses_by_direction_mₑ": {"at 23° from [10−1]": 2.5, "along b": 8.3, "at 3° from [101]": 9.0}, "hole_density_of_states_mass_mₑ": 6.8, "effective_density_of_valence_states_at_300_K_per_cm3": 4.5e+20, "valence_top_at": "zone-boundary point k = (1, 0, 0)", "distance_to_the_next_valence_band_eV": 0.21}, "structure": {"cell": {"a": 9.919, "b": 9.679, "c": 6.362, "beta": 100.92}, "sites": [["Na", "2a", 0, 0, 0], ["Na", "4b", 0.2051, 0.241, 0.539], ["Te", "2a", 0.6146, 0, -0.0309], ["Cl", "2a", 0.115, 0, 0.4075], ["Cl", "2a", 0.4753, 0, 0.2442], ["Cl", "2a", 0.7759, 0, 0.6755], ["Cl", "4b", -0.0165, 0.2891, 0.7563], ["Cl", "4b", 0.2757, 0.3203, 0.1521]], "relaxed_in": "r²SCAN+rVV10", "starting_structure": "a calculated one from the Alexandria database"}, "ground_state": {"method": "r²SCAN+rVV10", "program": "dft", "energy_above_hull_meV_per_atom": 72, "magnetic_order": "none"}, "notes_on_the_results": {"notes": ["The remaining notes are on the crystal's structure and ground state.", "The crystal's relaxation moved far from the starting structure."], "on_the_method": {"known_error": "We have no test on bands as narrow as its electrons' and holes', whose masses depend strongly on the functional, and whose real carriers often hop as small polarons."}}, "run_times": {"this_property": ["r²SCAN+rVV10 single point with band energies, 5 runs (11 atoms, 36 k-points): from 10 s (bands at 60 k-points) to 35 s (bands at 320 k-points) on 16 vCPUs, summing to 1.7 min.", "r²SCAN+rVV10 single point with band energies (11 atoms, 36 k-points, bands at 1 k-point): 11 s on 4 vCPUs (Intel Xeon).", "BoltzTraP2, band interpolation and Boltzmann transport (11 atoms, 4 bands, 574 irreducible k-points): 5 s on 4 vCPUs (AMD EPYC).", "Together these used 29 vCPU-minutes."]}}